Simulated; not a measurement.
{"formula": "ZrIrBi", "space_group": "F-43m", "property": "band gap", "method": {"name": "HSE06, without phonons or spin–orbit coupling, but for the values that name the coupling", "program": "dft", "known_error": "In our tests on nine compounds of Pd, Pt or Ir without moments, none an oxide, fluoride or chloride, HSE06 missed the measured gap by 0.3 eV on average, either way."}, "notes": ["In our tests on eight semiconductors of Ru or Ir, HSE06's gaps were 0.3 eV wider than measured on average, and r²SCAN's were the nearer in six.", "The change that spin–orbit coupling makes to the gap is from HSE06 made self-consistent with it.", "The remaining notes are on the crystal's structure and ground state.", "The ground state's two gaps alone don't show whether spin–orbit coupling has inverted the bands."], "caution": "Some of these results are doubtful; see the notes after them.", "structure": {"cell": {"a": 6.443}, "sites": [["Zr", "4a", 0, 0, 0], ["Ir", "4c", 0.25, 0.25, 0.25], ["Bi", "4b", 0.5, 0.5, 0.5]], "relaxed_in": "r²SCAN", "starting_structure": "a calculated one, made by putting other elements into a structure from the Materials Project or the Crystallography Open Database and relaxing it with the learned potential PET-OMat"}, "values": {"band_gap_eV": 0.91, "gap_type": "direct", "valence_top_at": "Γ", "conduction_bottom_at": "Γ", "least_direct_gap_eV": 0.91, "band_gap_with_spin_orbit_eV": 0.77, "least_direct_gap_with_spin_orbit_eV": 0.77}, "ground_state": {"method": "r²SCAN", "program": "dft", "energy_above_hull_meV_per_atom": 0, "band_gap_eV": 0.55, "band_gap_with_spin_orbit_eV": 0.42, "magnetic_order": "none"}, "notes_on_the_results": {"notes": ["In so narrow a gap the coupling may have inverted the bands, which this calculation doesn't check."]}, "run_times": {"this_property": ["HSE06 single point (3 atoms, 6×6×6 k-mesh): 4 s on 16 vCPUs (AMD EPYC 9R45).", "HSE06+SOC single point (3 atoms, 6×6×6 k-mesh): 23 s on 16 vCPUs (AMD EPYC 9R45).", "Together these used 7.2 vCPU-minutes."]}}